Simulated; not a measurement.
{"formula": "C8H7CoNO5", "space_group": "P-1", "property": "band gap and magnetic moments under pressure", "method": {"name": "r²SCAN+rVV10, from cells of slightly less and more volume with the shape and atoms relaxed, at 0 K", "program": "dft", "known_error": "In our tests of r²SCAN on nine mostly stiff crystals without moments, the gap's dE/d ln V was on average 1.0 eV from the measured one and its dE/dP 7 meV per GPa, though a soft crystal's error per GPa can be many times that, and those tests say nothing of a magnet's slopes."}, "notes": ["Its molecules, chains or layers are only weakly bound to one another, so the modulus, and any slope per GPa, is rough.", "The remaining notes are on the crystal's structure and ground state.", "Without a U, the gap in r²SCAN+rVV10 of a compound with moments on an open d shell can be several times too narrow.", "r²SCAN+rVV10 can choose the wrong magnetic order, or give one to a crystal that really has none."], "caution": "Some of these results are doubtful; see the notes after them.", "values": {"gap_slope_with_pressure_meV_per_GPa": -30.8, "gap_slope_with_log_volume_eV": 0.71, "least_direct_gap_slope_with_log_volume_eV": 0.71, "log_moment_slope_with_log_volume": -0.02, "hydrostatic_bulk_modulus_GPa": 23.2}, "structure": {"cell": {"a": 6.412, "b": 6.974, "c": 9.641, "alpha": 107.5, "beta": 94.97, "gamma": 98.2}, "sites": [["N", "2i", 0.1369, 0.2596, 0.2061], ["H", "2i", 0.0342, 0.2132, 0.11], ["H", "2i", 0.0807, 0.37, 0.2808], ["H", "2i", 0.0839, 0.4875, 0.8789], ["H", "2i", 0.1853, 0.8587, 0.5559], ["H", "2i", 0.3366, 0.9765, 0.705], ["H", "2i", 0.3087, 0.1198, 0.9626], ["H", "2i", 0.4233, 0.5585, 0.3951], ["Co", "2i", 0.1072, 0.0125, 0.2982], ["C", "2i", 0.1679, 0.2884, 0.6094], ["C", "2i", 0.2433, 0.5403, 0.8616], ["C", "2i", 0.2871, 0.8117, 0.1014], ["C", "2i", 0.3151, 0.4483, 0.73], ["C", "2i", 0.3428, 0.3328, 0.1813], ["C", "2i", 0.3773, 0.6984, 0.9712], ["C", "2i", 0.4141, 0.2412, 0.0485], ["C", "2i", 0.478, 0.4874, 0.2918], ["O", "2i", 0.0233, 0.762, 0.3691], ["O", "2i", 0.0889, 0.8181, 0.0848], ["O", "2i", 0.1938, 0.8973, 0.6626], ["O", "2i", 0.24, 0.2141, 0.4913], ["O", "2i", 0.3967, 0.9081, 0.2245]], "relaxed_in": "r²SCAN+rVV10", "starting_structure": "a measured one from the Crystallography Open Database"}, "ground_state": {"method": "r²SCAN+rVV10", "program": "dft", "energy_above_hull_meV_per_atom": 143, "band_gap_eV": 1.85, "magnetic_order": "antiferromagnetic"}, "notes_on_the_results": {"notes": ["With 2% less and more volume (steps of 0.02 in ln V), and the shape and atoms relaxed, in the same magnetic order, the pressure changes by +0.51 and −0.42 GPa, which is a bulk modulus of 23.2 GPa. Each 1% of volume changes a by 0.19%, b by 0.79% and c by 0.23%, and the angles too.", "The r²SCAN+rVV10 gap changes by −15 meV when squeezed and by +14 meV when stretched, so dE/d ln V is 0.71 eV and dE/dP is −30.8 meV per GPa.", "The gap stays direct, so the least direct gap has nearly the same slope.", "The integral of the spin density's size, which is 0.14 μB per atom, changes by +0.04% when squeezed and by −0.04% when stretched, so d ln m/d ln V is −0.02.", "A slope of under 1 eV in the volume is within the method's error, so even its sign is unsure."]}, "run_times": {"this_property": ["r²SCAN+rVV10 relaxation in a fixed cell, 11 runs (44 atoms, 120 k-points, spin-polarised): from 3.6 min (4 steps) to 8.1 min (8 steps) on 16 vCPUs (AMD EPYC), summing to 59 min.", "r²SCAN+rVV10 single point with band energies, 3 runs (44 atoms, 120 k-points, bands at 78 k-points, spin-polarised): 2.1 to 2.3 min each on 16 vCPUs (AMD EPYC), summing to 6.6 min.", "Together these used 17 vCPU-hours."]}}